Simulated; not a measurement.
{"formula": "MnCmGeO5", "space_group": "P-1", "property": "refractive index and optical absorption", "method": {"name": "r²SCAN+U by independent particles, moved to HSE06's gap, without excitons, local fields, phonons or spin–orbit coupling", "program": "dft", "known_error": "We have no test on magnets, and in our tests on 54 other crystals with direct gaps over 1.2 eV, it missed the refractive index measured below the gap by 3% on average."}, "notes": ["In a magnet one shift for all transitions is crude, and those within an ion's own shell, which colour many such crystals, are missing. If p, d or f levels of Cm form a band edge, spin–orbit coupling mixes them, which can brighten a weak or forbidden transition, though not one that parity forbids, and can shrink the spread between polarisations. r²SCAN+U misplaces the f levels of Cm, so the transitions from or to them are unreliable.", "Spin–orbit coupling, which is left out, narrows the band gap by an estimated 0.11 eV, and may move the onsets by as much.", "The onsets share the error of HSE06's gap. We have no test on such magnets, and in our tests on four magnetic dioxides of actinides HSE06 missed the measured gap by 0.3 eV on average.", "The remaining notes are on the crystal's structure and ground state.", "Nearly all the compounds of Cm from which the hull is built are copies of like elements' compounds, so a missing competing phase is likelier than usual.", "In our tests on oxides, the gap in r²SCAN with a U missed measured ones by 0.5 eV on average, and was about as often too wide as too narrow.", "With spin–orbit coupling a gap in r²SCAN+U is usually too narrow, so it needn't be nearer the real one than the gap without.", "r²SCAN+U can choose the wrong magnetic order, or give one to a crystal that really has none."], "caution": "The crystal's structure or ground state is in some doubt; see the notes after the results.", "structure": {"cell": {"a": 5.615, "b": 5.745, "c": 6.942, "alpha": 106.67, "beta": 98.96, "gamma": 107.61}, "sites": [["Mn", "1a", 0, 0, 0], ["Mn", "1b", 0, 0, 0.5], ["Cm", "2i", 0.3499, 0.6935, 0.2199], ["Ge", "2i", 0.3061, 0.6608, 0.7343], ["O", "2i", 0.0554, 0.6647, 0.8598], ["O", "2i", 0.0715, 0.9172, 0.2387], ["O", "2i", 0.2755, 0.3468, 0.5823], ["O", "2i", 0.3263, 0.8631, 0.5881], ["O", "2i", 0.4221, 0.2546, 0.0556]], "relaxed_in": "r²SCAN+U (U = 1.7 eV on Mn)", "starting_structure": "a guess, made by putting other elements into another crystal's structure, with its cell estimated from like compounds, by learned potentials and a fit to DFT's volumes"}, "values": {"refractive_index_at_long_wavelengths": 2.03, "electronic_permittivity": 4.13, "refractive_index_at_589_nm": 2.09, "refractive_index_at_589_nm_by_polarisation": {"at 35° from a": 2.0, "at 21° from b": 2.07, "along c": 2.18}, "birefringence_at_long_wavelengths": 0.152, "birefringence_at_589_nm": 0.181, "abbe_number": 25, "onset_of_direct_absorption_at_1_per_μm_eV": 3.19, "onset_above_band_gap_eV": 0.25, "onset_of_direct_absorption_at_10_per_μm_eV": 4.23, "direct_absorption_at_589_nm_per_μm": 0, "efficiency_of_an_ideal_solar_cell_0.5_μm_thick_by_direct_absorption_percent": 2.3}, "ground_state": {"method": "r²SCAN+U", "program": "dft", "energy_above_hull_meV_per_atom": 0, "magnetic_order": "ferrimagnetic", "kind_of_order_is_decided_in_this_method": false}, "notes_on_the_results": {"notes": ["Every transition is moved up by 1.44 eV, which makes the least direct gap 3.04 eV, as in HSE06. The band gap in HSE06 is 2.94 eV, and without phonons nothing is absorbed between the two.", "The transition across r²SCAN+U's least direct gap, at Γ, is forbidden or nearly so: its Kane energy 2|p|²/m is under 0.01 eV. The first transition at that point whose mean Kane energy is 1 eV or more lies 2.70 eV higher.", "Some polarisation reaches 1 per μm at 3.12 eV, and at 3.51 eV all of them do, a spread of 0.39 eV. The first polarisation lies at 5° from b and the last at 39° from c, 72° apart.", "Up to 10 eV, the mean ε₂, smoothed by 0.1 eV, has peaks of 0.25 at 3.5 eV, 2.6 at 4.4 eV and 3.8 at 7.7 eV.", "Sunlight (AM1.5G) offers 2.2 mA/cm² above the band gap of 2.94 eV, of which a film 500 nm thick on a mirror, with no reflection at its front, absorbs 1.0 by direct transitions. With only the radiative loss of a perfect absorber with that gap, a film's efficiency would be 2.3%.", "The remaining notes are on the crystal's structure and ground state.", "The magnetic order is undecided, since the lowest states are too close to rank with confidence.", "The gap depends on the order: in r²SCAN+U and on the same k-points, another state, with opposed spins and no net moment, has a gap that is 0.16 eV wider."]}, "run_times": {"this_property": ["HSE06 single point with band energies (16 atoms, 45 k-points, bands at 8 k-points, spin-polarised): 6.5 min on 16 vCPUs (Intel Xeon).", "r²SCAN+U single point with independent-particle optics, 2 runs (16 atoms, 240 k-points, spin-polarised): 1.9 min (1 k-point for the optics, 57 empty bands) and 20 min (79 empty bands, k·p interpolation between the k-points) on 16 vCPUs.", "Together these used 7.5 vCPU-hours."]}}